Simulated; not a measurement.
{"series": "MoOCl4* + Al* → MoOCl3* + AlCl* on Mo(110)", "what_changes": "the layer that covers the face", "about": "These values are gathered from the members' own records, and the series may have further members that aren't given here. A pair of members is compared in the methods that have both. The methods disagree on it if two put it in opposite orders, each by more than any stated margin, and it's otherwise too close to tell if one is within that margin. Signs are counted likewise. A percentage is null where the mean size is within the margin. Agreement between methods doesn't show that they're right.", "quantities": [{"quantity": "the top above the reactants, in eV", "methods_and_checks": ["Plane-wave PAW DFT. rev-vdW-DF2 made the structures and vibrations, from starts that learned potentials proposed, and r²SCAN+rVV10, optB88-vdW and RPBE are single points on those structures. optB88-vdW is close kin to rev-vdW-DF2, so their agreement shows little. RPBE has no dispersion, so it binds large fragments too weakly, to the slab and to each other. A star marks what is adsorbed. Energies are electronic, with no zero-point energy unless they say so. PET-MAD ran with D3 dispersion. A covered cell keeps its whole layer, and no barrier to getting through that is counted. Against 15 barriers of small molecules on Ru, Rh, Ir and NiAl, derived from measurements (three are those of functionals that match molecular beams, one of them RPBE), the mean absolute error was 0.41 eV (46% of the mean size) in rev-vdW-DF2, 0.50 (55%) in r²SCAN+rVV10, 0.35 (39%) in optB88-vdW and 0.16 (18%) in RPBE. On average rev-vdW-DF2 put the 7 from the gas 0.56 eV (77%) too low, the 5 splittings on the surface 0.29 eV (31%) too low and the 3 recombinations 0.28 eV (22%) too high. In rev-vdW-DF2, 29 differences between them of over 0.2 eV (0.87 on average) were 58% off, and 86% had the right sign. So rev-vdW-DF2 missed our pass mark (0.2 eV and 25%, with differences under 50% off and 85% right in sign). RPBE met it. Trends between faces are barely tested. No measured case had a halogen, a precursor or a large ligand, or was on Mo or a silicide. That check is of clean faces. Among spectators only two values were checked, water's binding among O on Ru and CO's barrier to burning among O on Rh (with 0.44 of a layer, against the measured 0.5), and the mean absolute error was 0.18 eV (20% of the mean size) in rev-vdW-DF2, 0.33 (37%) in r²SCAN+rVV10, 0.18 (21%) in optB88-vdW and 0.27 (30%) in RPBE. These are too few for a pass."], "members": [{"member": "none", "note": "In DFT a rough band between a minimum of the reactants and one of the products showed no saddle above both, so the top is the highest minimum on it.", "rev-vdW-DF2": 0.05, "r²SCAN+rVV10": 0.19, "optB88-vdW": 0.0, "RPBE": 0.16}, {"member": "Al*, 16 in the cell, or 14.3 a nm²", "note": "On the lowest proposed path DFT couldn't converge this step's saddle, so the barrier is only an estimate, which may be too high or too low. Its own record lists doubts.", "rev-vdW-DF2": 0.68, "r²SCAN+rVV10": 1.04, "optB88-vdW": 0.69, "RPBE": 0.82}], "agreement": {"margin": 0.05, "all methods but RPBE": {"on_each_member's_sign": {"agree": 1, "disagree": 0, "too_close_to_tell": 1}, "on_each_pair's_order": {"agree": 1, "disagree": 0}}, "all methods": {"on_each_member's_sign": {"agree": 1, "disagree": 0, "too_close_to_tell": 1}, "on_each_pair's_order": {"agree": 1, "disagree": 0}}, "r²SCAN+rVV10 against rev-vdW-DF2": {"on_each_member's_sign": {"agree": 1, "disagree": 0, "too_close_to_tell": 1}, "on_each_pair's_order": {"agree": 1, "disagree": 0}, "mean_difference": 0.25, "mean_absolute_difference_as_percent_of_the_mean_size": 68.5, "mean_absolute_difference_in_changes_between_members_as_percent_of_their_mean_size": 34.9}, "optB88-vdW against rev-vdW-DF2": {"on_each_member's_sign": {"agree": 1, "disagree": 0, "too_close_to_tell": 1}, "on_each_pair's_order": {"agree": 1, "disagree": 0}, "mean_difference": -0.02, "mean_absolute_difference_as_percent_of_the_mean_size": 8.2, "mean_absolute_difference_in_changes_between_members_as_percent_of_their_mean_size": 9.5}, "RPBE against rev-vdW-DF2": {"on_each_member's_sign": {"agree": 1, "disagree": 0, "too_close_to_tell": 1}, "on_each_pair's_order": {"agree": 1, "disagree": 0}, "mean_difference": 0.125, "mean_absolute_difference_as_percent_of_the_mean_size": 34.2, "mean_absolute_difference_in_changes_between_members_as_percent_of_their_mean_size": 4.8}}}]}